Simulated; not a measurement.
{"material": "A monolayer of GeSe, of SnS's type, at +2% strain along x (with y held)", "series": ["A monolayer of GeSe: the strain along x (with y held) changes"], "method": "Plane-wave PAW DFT in VASP, with static nuclei and a dipole correction, for a free-standing layer. It's relaxed in r²SCAN+rVV10 at 600 eV and 10×10 k-points, and everything is relaxed again in each of r²SCAN, PBEsol and LDA. The strain is from each method's own relaxed lattice (positive is tensile), and is held. No larger cell was tried, so an antipolar or other form could lie lower. HSE06 gives single points on the r²SCAN+rVV10 structures, at 350 eV and 8×8 k-points. Levels are generalised Kohn–Sham ones, on the mesh and the lines of symmetry, or for HSE06 on its mesh and at the main method's edges and valleys. Spin–orbit coupling is left out unless it's named, and starts with spin were tried in r²SCAN+rVV10. The layer's type of structure is assumed, and it may never have been made in that form. The polar form is tested by shaking it and relaxing it again without symmetry, in one cell. A reversal is the same in every cell, on the polar form's lattice. Its path is a climbing-image elastic band without symmetry, by way of the lowest of several forms that lie midway between the polarities. Any other of those that lies under that band's top gets a band too, and the lowest top, to within 1%, is the barrier. It's tested for a lower way beside it, by its curvatures or, if it's a midway form, by a shake. HSE06's barrier is only the highest of its energies at the summits and wells of r²SCAN+rVV10's path, and not its own saddle's. Real layers switch by nuclei and moving walls, so the barrier gives no coercive field or Curie temperature. The FFT grids are set by hand, so that compared runs share them, and VASP warns wherever one is under its accurate size.", "definitions": "The layer has two puckered planes, in a rectangular cell of 4 atoms. Its polar shift is the metals' along x (armchair), against the chalcogens that they face across the layer. The polarisation is the dipole per area, from Berry phases on the straight way from no shift, and the effective charge is a metal's share of that dipole over the shift. The barrier is the top of the path over the polar form, with that form's lattice held.", "known_errors": ["Against measurements, r²SCAN+rVV10's mean absolute error, as a share of their mean, is 0.4% for lattice constants (16 values; 8% in changes between like cases, with 15 of 16 the right way; mark met); 21% for polar displacements in the types of NbOI₂ and CuInP₂S₆ (8 values, mostly too low; 33% in changes between like cases, with 5 of 5 the right way; mark missed); 5% for the metals' pairing in NbOI₂'s type (3 values, mostly too high; 16% in changes between like cases, with 3 of 3 the right way; mark met); and it's right on whether one cell is polar, antipolar or centred for 17 of 17 compounds (mark met). The marks are our own, and were set beforehand. Nearly all those measurements are of bulk crystals, and some at room temperature. They don't include the lattices of SnS, SnSe, GeS or GeSe, on which the methods differ far more.", "Polarisations and barriers weren't checked against measurements. In an early sample of these monolayers, r²SCAN+rVV10's barriers differ from the RPA's by 4.6% (4 cases, mostly above, and 8% at worst). A barrier depends steeply on the lattice. Repeats with other shakes and four times the search found no lower form, and moved the relaxed barriers by up to 0.2 meV a cell in SnS, GeSe and In₂Se₃, and 2.5 meV (0.9%) in CuInP₂S₆.", "In an early sample, Quantum ESPRESSO differs from VASP by 0.1% (2 cases, mostly below, and 0.8% at worst) in the polarisation, and 3.0% (2 cases, and 47% at worst) in the barrier. Each such percentage is the sum of the differences' sizes over the sum of the values'. A later case can differ by more than the sample's worst.", "Band edges and gaps weren't checked against measurements. These methods' gaps, HSE06's included, are usually under a free layer's quasiparticle gap."], "doubts": ["Some of these results are doubtful; see the notes after them."], "verdict": {"r²SCAN+rVV10": "The polar form is a local minimum.", "r²SCAN": "The polar form is a local minimum.", "PBEsol": "The polar form is a local minimum.", "LDA": "The polar form is a local minimum.", "methods_agree_on_whether_it_has_a_stable_polar_form": "yes", "lower_forms": "Another form, listed below or met on the path of reversal, lies under it by at least 52 meV a cell in r²SCAN+rVV10 and 16 meV a cell in r²SCAN."}, "form_relaxed_from_a_polar_start": {"r²SCAN+rVV10": {"lattice_A": [4.708, 3.772], "thickness_A": 2.6, "polar_shift_A": 0.624}, "r²SCAN": {"lattice_A": [4.848, 3.753], "thickness_A": 2.61, "polar_shift_A": 0.696}, "PBEsol": {"lattice_A": [4.152, 3.943], "thickness_A": 2.61, "polar_shift_A": 0.298}, "LDA": {"lattice_A": [4.106, 3.913], "thickness_A": 2.6, "polar_shift_A": 0.285}, "r²SCAN+rVV10_bonds_A": ["Ge: 1 Se at 2.53, 2 Se at 2.56, 2 Se at 3.53"], "tension_along_x_and_y_N_per_m": {"r²SCAN+rVV10": [0.32, 0.39], "r²SCAN": [0.29, 0.32], "PBEsol": [0.56, 0.45], "LDA": [0.65, 0.49]}, "polarisation_pC_per_m": {"r²SCAN+rVV10": 502.0, "r²SCAN": 519.0, "PBEsol": 322.0, "LDA": 323.0, "HSE06": 497.0}, "effective_charge_e": {"r²SCAN+rVV10": 4.5, "r²SCAN": 4.2, "PBEsol": 5.5, "LDA": 5.7, "HSE06": 4.4}, "gap_eV": {"r²SCAN+rVV10": 1.729, "r²SCAN": 1.926, "PBEsol": 0.931, "PBEsol with spin–orbit coupling": 0.903, "LDA": 0.867, "HSE06": 2.046}, "valence_and_conduction_edges_against_the_vacuum_above_eV": {"r²SCAN+rVV10": [-5.113, -3.384], "r²SCAN": [-5.266, -3.34], "PBEsol": [-4.419, -3.488], "PBEsol with spin–orbit coupling": [-4.413, -3.511], "LDA": [-4.532, -3.665], "HSE06": [-5.26, -3.214]}, "their_places": {"r²SCAN+rVV10": ["0.76 of the way from Γ to X", "0.76 of the way from Γ to Y"], "PBEsol with spin–orbit coupling": ["0.79 of the way from Γ to X", "0.80 of the way from Γ to Y"], "HSE06": ["0.76 of the way from Γ to X", "0.76 of the way from Γ to Y"]}}, "other_forms'_energies_on_that_lattice_meV_per_cell": {"with no polar shift": {"r²SCAN+rVV10": 666.31, "r²SCAN": 856.57, "PBEsol": 59.24, "LDA": 54.08, "HSE06": 625.65}, "with the shift turned along y": {"r²SCAN+rVV10": 640.37, "r²SCAN": 818.68, "PBEsol": 49.41, "LDA": 44.4}, "with the cell's two metals shifted opposite ways": {"r²SCAN+rVV10": 229.15, "r²SCAN": 233.34, "PBEsol": "relaxes to no shift", "LDA": "relaxes to no shift"}, "relaxed from a start with the two planes slid opposite ways, and the metals close together between the chalcogens": {"r²SCAN+rVV10": -52.47, "r²SCAN": -15.83, "PBEsol": 74.55, "LDA": 103.59}}, "reversal_with_the_lattice_held": {"barrier_meV_per_cell": {"r²SCAN+rVV10": 457.26, "r²SCAN": 570.27, "PBEsol": 49.41, "LDA": 44.4, "HSE06": 431.91}, "methods_agree_that_the_top_is_above_the_polar_form": "yes", "route": {"r²SCAN+rVV10": "By the form with the cell's two metals shifted opposite ways, with a top on each side of that.", "r²SCAN": "By the form with the cell's two metals shifted opposite ways, with a top on each side of that.", "PBEsol": "By the form with the shift turned along y, which is its top to within 0.5 meV.", "LDA": "By the form with the shift turned along y, which is its top to within 0.5 meV."}, "r²SCAN+rVV10_path": {"note": "The second half is the first one's image.", "distance_over_all_atoms_A": [0.0, 0.21, 0.43, 0.65, 0.98, 1.28], "energy_meV_per_cell": [0.0, 76.0, 324.9, 457.3, 274.0, 229.1], "polar_shift_A": [0.62, 0.53, 0.38, 0.23, 0.04, 0.0], "bonds_at_the_top_A": ["Ge: 1 Se at 2.47, 1 Se at 2.76, 1 Se at 2.90, 1 Se at 3.16, 1 Se at 3.28", "Ge: 1 Se at 2.50, 1 Se at 2.60, 1 Se at 2.63, 1 Se at 3.45, 1 Se at 3.47"], "largest_force_left_at_the_top_eV_per_A": 0.019}}, "r²SCAN+rVV10_structure_relaxed_from_a_polar_start": {"cell_A": [[4.7081, 0.0, 0.0], [0.0, 3.7723, 0.0], [0.0, 0.0, 17.0]], "fractional_positions": {"Ge": "0.1117 0.0000 0.5763; 0.6117 0.5000 0.4237", "Se": "0.4792 0.5000 0.5677; 0.9792 0.0000 0.4323"}}, "notes_on_the_results": {"doubts": ["In r²SCAN+rVV10 the gap closes with no polar shift or at the top, so those energies depend more on the k-mesh.", "In PBEsol the form with slid planes has little or no gap, so its energy depends more on the k-mesh."]}, "run_times": ["r²SCAN+rVV10 relaxation in VASP (4 atoms): 1,174 s on 32 vCPUs (Intel Xeon).", "r²SCAN+rVV10 relaxation in VASP, 8 runs (4 atoms): 215 to 2,810 s each on 16 vCPUs (AMD EPYC, Intel Xeon).", "r²SCAN+rVV10 single point and bands in VASP (4 atoms): 85 s on 32 vCPUs (Intel Xeon).", "r²SCAN+rVV10 elastic band in VASP, 2 runs (4 atoms): 930 to 1,814 s each on 32 vCPUs (AMD EPYC, Intel Xeon).", "r²SCAN+rVV10 Berry phases in VASP (4 atoms): 1,323 s on 32 vCPUs (AMD EPYC).", "r²SCAN relaxation in VASP, 8 runs (4 atoms): 307 to 764 s each on 16 vCPUs (AMD EPYC, Intel Xeon).", "r²SCAN single point and bands in VASP (4 atoms): 107 s on 32 vCPUs (AMD EPYC).", "r²SCAN elastic band in VASP, 2 runs (4 atoms): 490 to 1,851 s each on 32 vCPUs (Intel Xeon).", "r²SCAN Berry phases in VASP (4 atoms): 432 s on 32 vCPUs (AMD EPYC).", "PBEsol relaxation in VASP, 6 runs (4 atoms): 143 to 417 s each on 8 vCPUs (AMD EPYC, Intel Xeon).", "PBEsol single point and bands in VASP (4 atoms): 89 s on 16 vCPUs (AMD EPYC).", "PBEsol single point and bands with spin–orbit coupling in VASP (4 atoms): 529 s on 32 vCPUs (AMD EPYC).", "PBEsol relaxation in VASP, 2 runs (4 atoms): 330 to 465 s each on 16 vCPUs (AMD EPYC, Intel Xeon).", "PBEsol elastic band in VASP (4 atoms): 362 s on 32 vCPUs (Intel Xeon).", "PBEsol Berry phases in VASP (4 atoms): 360 s on 16 vCPUs (AMD EPYC).", "LDA relaxation in VASP, 6 runs (4 atoms): 137 to 611 s each on 8 vCPUs (AMD EPYC, Intel Xeon).", "LDA single point and bands in VASP (4 atoms): 125 s on 16 vCPUs (AMD EPYC).", "LDA relaxation in VASP, 2 runs (4 atoms): 343 to 408 s each on 16 vCPUs (AMD EPYC).", "LDA elastic band in VASP (4 atoms): 294 s on 32 vCPUs (AMD EPYC).", "LDA Berry phases in VASP (4 atoms): 279 s on 16 vCPUs (AMD EPYC).", "HSE06 single point in VASP, 4 runs (4 atoms): 521 to 812 s each on 32 vCPUs (AMD EPYC, Intel Xeon).", "r²SCAN+rVV10 single points with spin in VASP, 2 runs (4 atoms): 594 to 635 s each on 16 vCPUs (AMD EPYC).", "HSE06 Berry phases in VASP (4 atoms): 1,062 s on 16 vCPUs (AMD EPYC)."]}